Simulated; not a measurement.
{"formula": "Ca2(SO4)2·H2O", "space_group": "P3_1", "property": "relaxed structure and formation energy", "method": {"name": "r²SCAN", "program": "dft", "known_error": "On oxides and halides in our tests, it missed measured formation enthalpies by 0.07 eV per atom and volumes by 1% on average. Its competing phases and elements may have used any of our builds. Put on one zero, their energies agreed within 0.13 meV per atom in nine of ten, but about one magnetic run in fifty ended in another state."}, "notes": ["DFT took every step of the relaxation. No distortion of lower symmetry was looked for, except any that an order of spins or orbitals brings, so the crystal may be unstable against one.", "The hull is built from a list of measured and predicted phases of these elements, in the same method. Most of those were relaxed by a learned potential and then loosely by DFT, which in a few left the potential's cell as it was.", "A label such as Ca1 counts that element's sites, in the structure's order.", "The formation energy is relative to fcc Ca, H₂ molecules, orthorhombic S₈ and O₂ molecules.", "The gap in r²SCAN is typically 20 to 30% too narrow, by our tests."], "caution": "Some of these results are doubtful; see the notes after them.", "values": {"formation_energy_eV_per_atom": -2.097, "energy_above_hull_meV_per_atom": 25, "cohesive_energy_eV_per_atom": 4.78, "band_gap_eV": 6.45, "gap_is_direct": true, "least_direct_gap_eV": 6.45, "density_g_per_cm3": 2.68, "volume_Å3_per_atom": 11.98, "magnetic_order": "none", "dimensions_of_bonding": 3, "is_polar": true, "nearest_neighbours_Å": {"H–O": 0.96, "S–O": 1.47, "Ca–O": 2.35}, "neighbours": {"Ca1": "7 O at 2.35 to 2.60 Å [1 more O at 3.13 Å]", "Ca2": "8 O at 2.39 to 2.60 Å [1 more O at 3.19 Å]", "H1 and H2": "1 O at 0.96 to 0.97 Å, facing 1 O at 2.06 to 2.17 Å (O–H···O 147 to 166°)", "S1 and S2": "4 O at 1.47 to 1.49 Å", "O1": "2 H at 0.96 and 0.97 Å (105° apart) and 1 Ca at 2.41 Å", "O2, O3, O4, O5, O7 and O9": "1 S at 1.48 to 1.49 Å and 2 Ca at 2.35 to 2.60 Å", "O6 and O8": "1 S at 1.47 to 1.48 Å and 1 Ca at 2.39 to 2.40 Å"}, "shortest_distances_of_other_pairs_Å": {"Ca–Ca": 3.89}, "lowest_mixture_of_other_formulas": [{"formula": "CaSO4", "space_group": "Cmcm", "share_of_atoms": 0.8, "formation_energy_eV_per_atom": -2.392, "structure_is_from": "the Materials Project"}, {"formula": "H2O", "space_group": "Cmc2_1", "share_of_atoms": 0.2, "formation_energy_eV_per_atom": -1.045, "structure_is_from": "the Materials Project"}], "energy_above_that_mixture_meV_per_atom": 25, "lower_form_from_a_second_start": {"space_group": "P3_1", "cell": {"a": 6.922, "c": 12.62}, "sites": [["Ca", "3a", -0.0026, 0.4566, 0], ["Ca", "3a", 0.0064, 0.4365, 0.5008], ["H", "3a", 0.0137, 0.9115, 0.909], ["H", "3a", -0.0664, 0.9182, 0.1647], ["S", "3a", 0.0019, 0.4513, 0.7512], ["S", "3a", 0.4431, 0.0063, 0.9156], ["O", "3a", 0.0234, 0.0973, 0.5354], ["O", "3a", 0.1319, 0.3761, 0.3165], ["O", "3a", 0.1353, 0.6348, 0.6761], ["O", "3a", 0.1368, 0.614, 0.1732], ["O", "3a", 0.1451, 0.3955, 0.8167], ["O", "3a", 0.4084, 0.1635, 0.8505], ["O", "3a", 0.4114, 0.1539, 0.3534], ["O", "3a", 0.4889, 0.3661, 0.6554], ["O", "3a", 0.4848, 0.3644, 0.1595]]}}, "measured": ["Measured on CaSO4(H2O)0.5 (alloy, bassanite, C2): density 2.74 g/cm³ (synthetic hemihydrate).", "Measured on CaSO4(H2O)0.5 (alloy, β-hemihydrate): density 2.637 g/cm³ (metastable, annealed 3 days).", "Measured on (CaSO4)2(H2O) (bassanite, C2): density 2.731 g/cm³ (from X-ray cell).", "Measured on Ca2H2S2O9 (C2): volume 11.73 Å³/atom (diffraction)."], "structure": {"cell": {"a": 6.941, "c": 12.917}, "sites": [["Ca", "3a", 0.0223, 0.5158, 0], ["Ca", "3a", 0.0097, 0.434, 0.5175], ["H", "3a", 0.0599, 0.9915, 0.8584], ["H", "3a", -0.0545, 0.8312, 0.2227], ["S", "3a", 0.0117, 0.4687, 0.76], ["S", "3a", 0.4817, 0.034, 0.9235], ["O", "3a", 0.0288, 0.098, 0.534], ["O", "3a", 0.0957, 0.4082, 0.3373], ["O", "3a", 0.1481, 0.642, 0.683], ["O", "3a", 0.1223, 0.6066, 0.179], ["O", "3a", 0.1508, 0.418, 0.8288], ["O", "3a", 0.4205, 0.1819, 0.8688], ["O", "3a", 0.4179, 0.1461, 0.3664], ["O", "3a", 0.4558, 0.2987, 0.6407], ["O", "3a", 0.4532, 0.3462, 0.1615]], "relaxed_in": "r²SCAN", "before_relaxation": {"source": "a calculated one from the Materials Project", "space_group": "P3_1", "cell": {"a": 7.048, "c": 12.833}, "sites": [["Ca", "3a", 0.0028, 0.4818, 0], ["Ca", "3a", 0.0078, 0.4545, 0.5037], ["H", "3a", 0.0232, 0.928, 0.8727], ["H", "3a", 0.0312, 0.8875, 0.2651], ["S", "3a", 0.0025, 0.4641, 0.7541], ["S", "3a", 0.4519, 0.0076, 0.9181], ["O", "3a", 0.0355, 0.1209, 0.5326], ["O", "3a", 0.1237, 0.3883, 0.3235], ["O", "3a", 0.1308, 0.6494, 0.6803], ["O", "3a", 0.1383, 0.6142, 0.1752], ["O", "3a", 0.1481, 0.4195, 0.8208], ["O", "3a", 0.4094, 0.1601, 0.8555], ["O", "3a", 0.4144, 0.1433, 0.3557], ["O", "3a", 0.4716, 0.3478, 0.6515], ["O", "3a", 0.481, 0.3524, 0.1601]]}}, "notes_on_the_results": {"notes": ["Through its 7 O, Ca1 shares edges with 3 Ca and 1 S, and corners with 5 S. Through its 8 O, Ca2 shares edges with 3 Ca and 1 S, and corners with 5 S. Through its 4 O, S1 shares edges with 2 Ca, and corners with 4 Ca. Through its 4 O, S2 shares corners with 6 Ca.", "Started from a learned potential's guess instead, DFT relaxes the crystal into another form, with space group P3_1 and 11.64 Å³ per atom, which is 9 meV per atom lower.", "Neighbours in that form: Ca1 has 8 O at 2.37 to 2.67 Å. Ca2 has 9 O at 2.39 to 2.63 Å. H1 and H2 have 1 O at 0.97 Å, and face 1 O at 1.98 to 2.00 Å (O–H···O 155 to 176°). S1 and S2 have 4 O at 1.48 to 1.49 Å. O1 has 2 H at 0.97 Å (105° apart) and 1 Ca at 2.45 Å. O2, O3, O4, O5, O6, O7, O8 and O9 have 1 S at 1.48 to 1.49 Å and 2 Ca at 2.37 to 2.67 Å.", "The other values and the later notes are of the crystal, and not of that form.", "Another structure of this formula, a measured one (COD 9012209) in space group C2, lies 16 meV per atom below the crystal. That structure has a formation energy of −2.113 eV per atom and 11.7 Å³ per atom, and is listed with 45 atoms in its primitive cell. On its own mesh of k-points, that structure's gap is 6.7 eV in r²SCAN.", "No moments survive from a start with parallel spins.", "The band gap is direct, at Γ."]}, "run_times": {"relaxation_and_ground_state": ["The learned potential PET-MAD, first guess at the structure, which DFT may not use (45 atoms): 29 s on 4 vCPUs (AMD EPYC).", "r²SCAN single point, 4 runs (45 atoms): from 17 s (75 k-points) to 22 s (32 k-points, spin-polarised) on 16 vCPUs (AMD EPYC), summing to 77 s.", "r²SCAN relaxation, 3 runs (45 atoms): from 11 s (32 k-points, 3 steps) to 48 s (32 k-points, 15 steps) on 16 vCPUs (AMD EPYC), summing to 77 s.", "r²SCAN single point with band energies, 2 runs (45 atoms, 32 k-points): 17 s (bands at 10 k-points) and 28 s (bands at 37 k-points) on 16 vCPUs (AMD EPYC).", "Together these used 55 vCPU-minutes."]}}